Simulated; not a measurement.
{"formula": "Al2SeO6", "space_group": "Pnnm", "property": "Bader charges", "method": {"name": "r²SCAN, with Bader's analysis of the density", "program": "our DFT code", "known_error": "In our tests on over 100 crystals, our DFT code's and VASP's mean charges of an element differed by 0.01 e in the median, and by about 0.3 e at most, in perchlorates, where our DFT code's match a calculation with all the electrons."}, "notes": ["Sites are numbered by element in the order of the structure's list, and are given only where an element's atoms differ by 0.05 e or more.", "A Bader charge is not an oxidation state: in a salt it's usually smaller, and in an alloy it also counts how the atoms share the space.", "Our own script averages the atoms' charges, and gives any maximum of the density on a bond between two like atoms of a non-metal or metalloid to those atoms.", "The remaining notes are on the crystal's structure and ground state.", "The gap in r²SCAN is typically 20 to 30% too narrow, by our tests."], "structure": {"cell": {"a": 4.474, "b": 4.775, "c": 7.928}, "sites": [["Al", "4e", 0, 0, 0.1912], ["Se", "2c", 0, 0.5, 0], ["O", "4g", 0.1995, 0.1852, 0], ["O", "8h", 0.2257, 0.6632, 0.163]], "relaxed_in": "r²SCAN", "starting_structure": "a calculated one from the Alexandria database"}, "values": {"mean_charges_e": {"Al": 2.6, "Se": 2.98, "O": -1.36}, "charges_of_unlike_sites_e": {"O1": -1.32, "O2": -1.39}, "mean_basin_volumes_Å3": {"Al": 3.2, "Se": 6.0, "O": 12.0}}, "ground_state": {"method": "r²SCAN", "program": "our DFT code", "energy_above_hull_meV_per_atom": 38, "magnetic_order": "none"}, "run_times": {"this_property": ["Our DFT code, r²SCAN single point with Bader charges (18 atoms, 224 k-points): 22 s on 4 vCPUs (AMD EPYC)."]}}